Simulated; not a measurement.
{"series": "recombinative desorption, as the site's atoms change (reaction: H* + H* → H₂(g); crystal: Si; face: (001)-2×1 with rebonded SB steps; cover of the other sites: none; site: the two atoms of the upper terrace's last dimer)", "what_changes": "the site's atoms", "about": "These values are gathered from the members' own records, and the series may have further members that aren't given here. A pair of members is compared in the methods that have both. The methods disagree on it if two put it in opposite orders, each by more than any stated margin, and it's otherwise too close to tell if one is within that margin. Signs are counted likewise. A percentage is null where the mean size is within the margin. Agreement between methods doesn't show that they're right.", "quantities": [{"quantity": "the barrier from the lowest earlier minimum on the surface to the saddle, in eV", "methods_and_checks": ["Plane-wave PAW DFT on slabs in the DFT code, with no zero-point terms. A learned potential proposed the structures, r²SCAN+rVV10 converged them, and any other method is a single point on those. This sort of step missed our check against measurements. Against 6 measured barriers to the desorption of H₂ from Si, Ge and diamond, and of HCl and HBr from Ge, with zero-point terms added and the lowest of our mechanisms for each, r²SCAN+rVV10 was off by 0.33 eV on average (15% of their mean size), and too high in 4. On the same structures the error was 0.34 eV (15%) in HSE06-D3(BJ), 0.43 eV (19%) in rev-vdW-DF2, 0.49 eV (21%) in RPBE. Of 8 differences over 0.3 eV between those cases, r²SCAN+rVV10 had the right sign in 8, and was off by 0.63 eV (39%) on average. Most of the references rest on desorption peaks with an assumed prefactor, and are uncertain by about 15%. The largest misses, on diamond, are each for one mechanism. RPBE has no dispersion term, so can put a state that dispersion binds, as it does a large adsorbed molecule, far too high. The methods' agreement is therefore also counted without it."], "members": [{"member": "at the two atoms of the upper terrace's last dimer (Ge–H and Ge–H)", "note": "Its own record lists a doubt.", "r²SCAN+rVV10": 1.91, "HSE06-D3(BJ)": 1.96, "rev-vdW-DF2": 1.63, "RPBE": 1.66}, {"member": "at the two atoms of the upper terrace's last dimer (Si–H and Ge–H)", "note": "Its own record lists a doubt.", "r²SCAN+rVV10": 2.17, "HSE06-D3(BJ)": 2.2, "rev-vdW-DF2": 1.94, "RPBE": 1.97}, {"member": "at the two atoms of the upper terrace's last dimer (Si–H and Si–H)", "note": "Its own record lists a doubt.", "r²SCAN+rVV10": 2.44, "HSE06-D3(BJ)": 2.4, "rev-vdW-DF2": 2.26, "RPBE": 2.27}], "agreement": {"margin": 0.03, "all methods but RPBE": {"on_each_member's_sign": {"agree": 3, "disagree": 0}, "on_each_pair's_order": {"agree": 3, "disagree": 0}}, "all methods": {"on_each_member's_sign": {"agree": 3, "disagree": 0}, "on_each_pair's_order": {"agree": 3, "disagree": 0}}, "HSE06-D3(BJ) against r²SCAN+rVV10": {"on_each_member's_sign": {"agree": 3, "disagree": 0}, "on_each_pair's_order": {"agree": 3, "disagree": 0}, "mean_difference": 0.0133, "mean_absolute_difference_as_percent_of_the_mean_size": 1.8, "mean_absolute_difference_in_changes_between_members_as_percent_of_their_mean_size": 17.0}, "rev-vdW-DF2 against r²SCAN+rVV10": {"on_each_member's_sign": {"agree": 3, "disagree": 0}, "on_each_pair's_order": {"agree": 3, "disagree": 0}, "mean_difference": -0.23, "mean_absolute_difference_as_percent_of_the_mean_size": 10.6, "mean_absolute_difference_in_changes_between_members_as_percent_of_their_mean_size": 18.9}, "RPBE against r²SCAN+rVV10": {"on_each_member's_sign": {"agree": 3, "disagree": 0}, "on_each_pair's_order": {"agree": 3, "disagree": 0}, "mean_difference": -0.207, "mean_absolute_difference_as_percent_of_the_mean_size": 9.5, "mean_absolute_difference_in_changes_between_members_as_percent_of_their_mean_size": 15.1}}}, {"quantity": "the largest rise on the whole way from the reactants to the products, any desorption included, in eV", "methods_and_checks": ["Plane-wave PAW DFT on slabs in the DFT code, with no zero-point terms. A learned potential proposed the structures, r²SCAN+rVV10 converged them, and any other method is a single point on those. This sort of step missed our check against measurements. Against 6 measured barriers to the desorption of H₂ from Si, Ge and diamond, and of HCl and HBr from Ge, with zero-point terms added and the lowest of our mechanisms for each, r²SCAN+rVV10 was off by 0.33 eV on average (15% of their mean size), and too high in 4. On the same structures the error was 0.34 eV (15%) in HSE06-D3(BJ), 0.43 eV (19%) in rev-vdW-DF2, 0.49 eV (21%) in RPBE. Of 8 differences over 0.3 eV between those cases, r²SCAN+rVV10 had the right sign in 8, and was off by 0.63 eV (39%) on average. Most of the references rest on desorption peaks with an assumed prefactor, and are uncertain by about 15%. The largest misses, on diamond, are each for one mechanism. RPBE has no dispersion term, so can put a state that dispersion binds, as it does a large adsorbed molecule, far too high. The methods' agreement is therefore also counted without it."], "members": [{"member": "at the two atoms of the upper terrace's last dimer (Ge–H and Ge–H)", "note": "Its own record lists a doubt.", "r²SCAN+rVV10": 1.91, "HSE06-D3(BJ)": 1.96, "rev-vdW-DF2": 1.63, "RPBE": 1.66}, {"member": "at the two atoms of the upper terrace's last dimer (Si–H and Ge–H)", "note": "Its own record lists a doubt.", "r²SCAN+rVV10": 2.17, "HSE06-D3(BJ)": 2.2, "rev-vdW-DF2": 1.94, "RPBE": 1.97}, {"member": "at the two atoms of the upper terrace's last dimer (Si–H and Si–H)", "note": "Its own record lists a doubt.", "r²SCAN+rVV10": 2.44, "HSE06-D3(BJ)": 2.4, "rev-vdW-DF2": 2.26, "RPBE": 2.27}], "agreement": {"margin": 0.03, "all methods but RPBE": {"on_each_member's_sign": {"agree": 3, "disagree": 0}, "on_each_pair's_order": {"agree": 3, "disagree": 0}}, "all methods": {"on_each_member's_sign": {"agree": 3, "disagree": 0}, "on_each_pair's_order": {"agree": 3, "disagree": 0}}, "HSE06-D3(BJ) against r²SCAN+rVV10": {"on_each_member's_sign": {"agree": 3, "disagree": 0}, "on_each_pair's_order": {"agree": 3, "disagree": 0}, "mean_difference": 0.0133, "mean_absolute_difference_as_percent_of_the_mean_size": 1.8, "mean_absolute_difference_in_changes_between_members_as_percent_of_their_mean_size": 17.0}, "rev-vdW-DF2 against r²SCAN+rVV10": {"on_each_member's_sign": {"agree": 3, "disagree": 0}, "on_each_pair's_order": {"agree": 3, "disagree": 0}, "mean_difference": -0.23, "mean_absolute_difference_as_percent_of_the_mean_size": 10.6, "mean_absolute_difference_in_changes_between_members_as_percent_of_their_mean_size": 18.9}, "RPBE against r²SCAN+rVV10": {"on_each_member's_sign": {"agree": 3, "disagree": 0}, "on_each_pair's_order": {"agree": 3, "disagree": 0}, "mean_difference": -0.207, "mean_absolute_difference_as_percent_of_the_mean_size": 9.5, "mean_absolute_difference_in_changes_between_members_as_percent_of_their_mean_size": 15.1}}}, {"quantity": "the reaction energy, in eV", "methods_and_checks": ["Plane-wave PAW DFT on slabs in the DFT code, with no zero-point terms. A learned potential proposed the structures, r²SCAN+rVV10 converged them, and any other method is a single point on those. This sort of step missed our check against measurements. Against 6 measured barriers to the desorption of H₂ from Si, Ge and diamond, and of HCl and HBr from Ge, with zero-point terms added and the lowest of our mechanisms for each, r²SCAN+rVV10 was off by 0.33 eV on average (15% of their mean size), and too high in 4. On the same structures the error was 0.34 eV (15%) in HSE06-D3(BJ), 0.43 eV (19%) in rev-vdW-DF2, 0.49 eV (21%) in RPBE. Of 8 differences over 0.3 eV between those cases, r²SCAN+rVV10 had the right sign in 8, and was off by 0.63 eV (39%) on average. Most of the references rest on desorption peaks with an assumed prefactor, and are uncertain by about 15%. The largest misses, on diamond, are each for one mechanism. RPBE has no dispersion term, so can put a state that dispersion binds, as it does a large adsorbed molecule, far too high. The methods' agreement is therefore also counted without it."], "members": [{"member": "at the two atoms of the upper terrace's last dimer (Ge–H and Ge–H)", "note": "Its own record lists a doubt.", "r²SCAN+rVV10": 1.27, "HSE06-D3(BJ)": 1.26, "rev-vdW-DF2": 0.89, "RPBE": 0.76}, {"member": "at the two atoms of the upper terrace's last dimer (Si–H and Ge–H)", "note": "Its own record lists a doubt.", "r²SCAN+rVV10": 1.57, "HSE06-D3(BJ)": 1.59, "rev-vdW-DF2": 1.25, "RPBE": 1.13}, {"member": "at the two atoms of the upper terrace's last dimer (Si–H and Si–H)", "note": "Its own record lists a doubt.", "r²SCAN+rVV10": 1.98, "HSE06-D3(BJ)": 2.0, "rev-vdW-DF2": 1.73, "RPBE": 1.62}], "agreement": {"margin": 0.03, "all methods but RPBE": {"on_each_member's_sign": {"agree": 3, "disagree": 0}, "on_each_pair's_order": {"agree": 3, "disagree": 0}}, "all methods": {"on_each_member's_sign": {"agree": 3, "disagree": 0}, "on_each_pair's_order": {"agree": 3, "disagree": 0}}, "HSE06-D3(BJ) against r²SCAN+rVV10": {"on_each_member's_sign": {"agree": 3, "disagree": 0}, "on_each_pair's_order": {"agree": 3, "disagree": 0}, "mean_difference": 0.01, "mean_absolute_difference_as_percent_of_the_mean_size": 1.0, "mean_absolute_difference_in_changes_between_members_as_percent_of_their_mean_size": 4.2}, "rev-vdW-DF2 against r²SCAN+rVV10": {"on_each_member's_sign": {"agree": 3, "disagree": 0}, "on_each_pair's_order": {"agree": 3, "disagree": 0}, "mean_difference": -0.317, "mean_absolute_difference_as_percent_of_the_mean_size": 19.7, "mean_absolute_difference_in_changes_between_members_as_percent_of_their_mean_size": 18.3}, "RPBE against r²SCAN+rVV10": {"on_each_member's_sign": {"agree": 3, "disagree": 0}, "on_each_pair's_order": {"agree": 3, "disagree": 0}, "mean_difference": -0.437, "mean_absolute_difference_as_percent_of_the_mean_size": 27.2, "mean_absolute_difference_in_changes_between_members_as_percent_of_their_mean_size": 21.1}}}]}